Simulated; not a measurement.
{"film": "amorphous InGaZnO₄", "defect": "an oxygen vacancy", "method": "Plane-wave PAW DFT in VASP 6.6.1, with the potentials In_d, Ga_d_GW, Zn, O and H, at 450 eV, in a periodic amorphous cell of about 72 metal atoms, made self-consistent at the one k-point (¼, ¼, ¼). Each run begins with a rough one in PBEsol, which in a charged cell gives a BRMIX warning, as it starts from neutral atoms. Every run is a single point at a structure that r²SCAN relaxed in our DFT code, in a cell that a learned potential had quenched. A defect's structure is a minimum from a search about one site. It needn't be the lowest there, nor its charge the stable one. The cell has one defect for about 100 O, and a uniform background cancels any charge. Its O are matched to the perfect film's by the least movement, which also names any vacant site, and a distance from the defect is from the nearest of that site and its H. The O K edge is the absorption of X-rays by one O's 1s electron, in the dipole approximation, as the mean of three polarisations. The cell is made self-consistent, without spin, with a whole 1s electron or half of one taken from that O and from the cell, in the meta-GGA r²SCAN or LAK. With that density held, the empty levels are found at four special k-points. A line's energy is its level, plus the cost in total energy of the whole hole in the same functional, plus one constant for each method, which puts crystalline ZnO's highest peak at 537.6 eV, the median of seven published spectra, which span 1.1 eV. Lines are Gaussians, 1 eV wide at half height, and there are no vibrations or excitations of a second electron. Everything is for 528 to 548 eV. The edge is where the cross-section first reaches 0.25 Mb, the mean energy is weighted by it, and a peak is a maximum that stands out by 3% of the highest. An initial-state shift is the depth of r²SCAN's 1s level with no hole, less the mean in the perfect cell. For that, the levels of the half of the atoms that lie furthest from the defect are aligned with the perfect cell's. The O is the hydroxyl's, or at a vacancy the one within 4 Å whose level the vacancy changes most, up or down. It's compared with the O at the same site of the perfect film. A film's spectrum would be the mean over all its O. In, Ga and Zn count as bonded to O within 2.65, 2.35 and 2.5 Å, and to H within 2.45, 2.2 and 2.25, and H to O within 1.3.", "film's_making": "The film is modelled by 8 cubic, periodic and stoichiometric cells of 168 atoms, with no surface and no hydrogen of their own. A learned potential cooled each from a melt, at 10 K/ps from 1,900 to 700 K, at no pressure. r²SCAN relaxed the cells to zero pressure, though a cube keeps a shear stress of about 1 GPa, and aged them: it put a vacancy (neutral, and +2) or a proton at each O, or a hydride beside each metal atom, relaxed, undid that and relaxed again, and kept any form that was over 0.04 eV lower with no O–O or metal–metal bond. A wider search can still find lower ones. A sputtered or ALD film isn't made so, and its structure may differ.", "known_errors": "At three sites in r²SCAN with a whole hole, a 3×3×3 mesh in place of the four k-points changed the cross-section by 1% on average, and moved the edge and peaks by at most 0.1 eV, though a faint peak can come or go. No larger cell was tried, and no second code has repeated a spectrum.", "lab_check": "Six measured peaks of crystalline β-Ga₂O₃, In₂O₃ and Mg(OH)₂ were compared with our nearest ones. On the scale that we had fixed beforehand, from the highest peaks of ZnO and MgO, r²SCAN's with a whole hole were 1.0 eV off on average, or 30% of the peaks' spacing, which misses our bar of 15%. That matched different peaks of MgO, so after seeing the spectra we set the scale here on ZnO alone. On it the miss is 0.5 eV (15%) with a whole hole in either functional, which is no fresh test. Half a hole does as well on the oxides, but gives no separate first peak in the hydroxide. The heights weren't checked, and we found no measured spectrum of a film like these or of a defect.", "series": "O K edges: oxygen vacancies in amorphous InGaZnO₄", "cell": {"name": "cell 4, site 122", "atoms_with_no_defect": "In24 Ga24 Zn24 O96", "side_Å": 12.96, "film's_density_g/cm³": 5.84}, "charge": "0", "metals_about_the_vacant_site_in_the_perfect_film": "In2Zn", "atoms_within_4_Å_of_the_defect_or_described_below,_by_their_numbers_in_this_cell,_xyz_in_Å": "the vacant site: 0.00 0.00 0.00; Zn 54: -1.27 1.12 -0.41; In 0: 1.58 0.72 -0.63; In 15: 0.20 -1.05 1.91; O 160: 2.18 -0.29 1.44; O 84: -2.06 -0.33 -1.64; Zn 61: -0.33 -0.77 -2.55; O 82: -1.82 -1.49 1.44; O 132: 1.16 0.42 -2.71; O 99: -0.50 2.61 1.37; Zn 53: -2.54 -1.76 -0.46; O 113: 2.32 -2.06 -0.71; O 90: -0.10 -2.58 -1.95; O 148: -2.97 1.18 0.92; O 89: -1.42 2.65 -1.60; O 140: 0.32 -3.20 1.16; Ga 36: 0.91 -3.29 -0.58; O 120: -0.78 0.36 3.36; Zn 59: 0.28 1.89 2.94; O 76: 1.45 3.02 -1.06; Ga 24: 0.55 3.74 0.36; Ga 40: 3.50 -1.61 0.80; In 20: -3.10 -0.24 2.50", "about_this_form": ["In r²SCAN this form's highest filled level lies 0.3 to 0.7 eV under the conduction edge. "], "O": "atom 82", "is": "the most changed O within 4 Å", "neighbours_(and_how_many_O_each_metal_has)": "Zn at 2.04 Å (4 O), In at 2.08 Å (5 O), Zn at 2.09 Å (4 O), In at 2.11 Å (5 O)", "from_the_defect_Å": 2.75, "in_the_perfect_film": "Zn at 2.02 Å (4 O), Zn at 2.04 Å (4 O), In at 2.06 Å (5 O), In at 2.16 Å (6 O)", "moved_from_there_Å": 0.14, "initial-state_shift_in_r²SCAN_eV": -0.09, "of_which_the_change_from_the_perfect_film_eV": 0.34, "absorption_in_the_perfect_film": {"cross-section_in_Mb_at_every_0.5_eV_from_528_eV": {"r²SCAN, whole hole": "0.00 0.00 0.00 0.00 0.00 0.02 0.07 0.16 0.29 0.42 0.51 0.58 0.72 0.89 0.99 0.97 0.90 0.85 0.80 0.78 0.82 0.76 0.67 0.70 0.71 0.62 0.51 0.44 0.40 0.36 0.34 0.36 0.33 0.31 0.32 0.33 0.33 0.36 0.37 0.35 0.35", "r²SCAN, half a hole": "0.00 0.00 0.00 0.01 0.02 0.06 0.12 0.22 0.33 0.42 0.45 0.48 0.63 0.86 1.00 1.02 0.97 0.96 0.92 0.96 1.01 0.93 0.86 0.87 0.87 0.81 0.72 0.63 0.54 0.48 0.47 0.43 0.39 0.39 0.39 0.38 0.40 0.40 0.39 0.39 0.41", "LAK, whole hole": "0.00 0.00 0.00 0.00 0.01 0.03 0.08 0.17 0.30 0.41 0.49 0.60 0.78 0.91 0.98 0.93 0.86 0.78 0.74 0.77 0.79 0.70 0.63 0.67 0.66 0.58 0.50 0.44 0.39 0.36 0.35 0.36 0.32 0.30 0.31 0.31 0.32 0.35 0.35 0.34 0.35"}, "peaks_in_eV_(and_Mb)": {"r²SCAN, whole hole": "535.1 (0.99), 538.0 (0.82), 539.8 (0.72)", "r²SCAN, half a hole": "535.3 (1.03), 537.9 (1.01)", "LAK, whole hole": "535.0 (0.98), 537.9 (0.79), 539.7 (0.68)"}, "edge_eV": {"r²SCAN, whole hole": 531.85, "r²SCAN, half a hole": 531.64, "LAK, whole hole": 531.81}, "mean_energy_eV": {"r²SCAN, whole hole": 538.61, "r²SCAN, half a hole": 538.88, "LAK, whole hole": 538.56}}, "absorption_with_the_defect": {"cross-section_in_Mb_at_every_0.5_eV_from_528_eV": {"r²SCAN, whole hole": "0.00 0.00 0.00 0.00 0.00 0.03 0.13 0.33 0.53 0.57 0.50 0.46 0.58 0.72 0.88 1.01 0.91 0.75 0.68 0.69 0.80 0.80 0.68 0.62 0.59 0.53 0.51 0.47 0.45 0.44 0.41 0.39 0.34 0.31 0.33 0.33 0.32 0.35 0.37 0.37 0.38", "r²SCAN, half a hole": "0.00 0.00 0.00 0.00 0.03 0.09 0.26 0.50 0.62 0.55 0.43 0.42 0.57 0.77 0.94 1.05 0.98 0.86 0.77 0.86 1.01 0.96 0.83 0.77 0.72 0.70 0.66 0.60 0.59 0.56 0.53 0.45 0.39 0.40 0.39 0.37 0.39 0.40 0.40 0.41 0.42", "LAK, whole hole": "0.00 0.00 0.00 0.00 0.01 0.04 0.15 0.35 0.53 0.55 0.48 0.49 0.63 0.72 0.87 0.99 0.86 0.69 0.62 0.68 0.78 0.75 0.63 0.58 0.54 0.50 0.49 0.47 0.45 0.44 0.41 0.39 0.33 0.30 0.32 0.32 0.32 0.35 0.36 0.36 0.38"}, "peaks_in_eV_(and_Mb)": {"r²SCAN, whole hole": "532.4 (0.58), 535.5 (1.01), 538.2 (0.83)", "r²SCAN, half a hole": "532.0 (0.62), 535.5 (1.05), 538.1 (1.02)", "LAK, whole hole": "532.3 (0.56), 535.5 (0.99), 538.1 (0.79)"}, "edge_eV": {"r²SCAN, whole hole": 531.31, "r²SCAN, half a hole": 530.97, "LAK, whole hole": 531.27}, "mean_energy_eV": {"r²SCAN, whole hole": 538.58, "r²SCAN, half a hole": 538.69, "LAK, whole hole": 538.54}}, "change_from_the_perfect_film_eV": {"edge": {"r²SCAN, whole hole": -0.54, "r²SCAN, half a hole": -0.67, "LAK, whole hole": -0.54}, "mean energy": {"r²SCAN, whole hole": -0.03, "r²SCAN, half a hole": -0.19, "LAK, whole hole": -0.02}}, "run_times": ["r²SCAN ground state, with core levels and field gradients, in VASP, 2 runs (167 to 168 atoms): 784 to 1,881 s each on 16 vCPUs (AMD EPYC, Intel Xeon).", "r²SCAN single point with a core hole, and its absorption at that density, in VASP, 2 runs (167 to 168 atoms): 2,197 to 2,214 s each on 16 vCPUs (AMD EPYC, Intel Xeon).", "r²SCAN single point with half a core hole, and its absorption at that density, in VASP, 2 runs (167 to 168 atoms): 2,109 to 2,455 s each on 16 vCPUs (AMD EPYC).", "LAK single point with a core hole, and its absorption at that density, in VASP, 2 runs (167 to 168 atoms): 2,416 to 2,921 s each on 16 vCPUs (AMD EPYC, Intel Xeon).", "LAK ground state, with core levels and field gradients, in VASP, 2 runs (167 to 168 atoms): 880 to 911 s each on 16 vCPUs (AMD EPYC)."]}